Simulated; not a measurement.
{"formula": "W7Mo", "space_group": "Im-3m", "property": "surface energy and work function", "of": {"face": "(1 1 0)", "terminations": ["W3Mo, with 4 W at 2.24 Å beneath it as cut", "4 W, with W3Mo at 2.24 Å beneath it as cut"]}, "method": {"name": "r²SCAN on a slab", "program": "dft", "known_error": "In our r²SCAN tests, work functions were 0.2 eV too low on average and up to 0.7 (37 faces of 16 crystals), and five elements' mean surface energies within 21% of measurement; compounds' are untested."}, "notes": ["The surface stress is rough: in our test on one face of a metal, it went from 0.8 to 1.9 N/m with the mesh and the thickness.", "The cut breaks 42.3 W–W (2.74 to 3.17 Å) and 14.1 W–Mo (2.74 to 3.17 Å) bonds per nm², for the two new faces together.", "The slab's two sides differ, so its energy and stress are their means, and any pair of numbers is in the order of the terminations.", "The slab is bare and stoichiometric. A learned potential (PET-OMat) chose its cut and starting positions, from which r²SCAN relaxed it, with its middle held. A reconstruction may have been missed, and no other thickness was tried.", "The values leave out spin–orbit coupling."], "structure": {"cell": {"a": 6.336}, "sites": [["W", "6b", 0, 0.5, 0.5], ["W", "8c", 0.25, 0.25, 0.25], ["Mo", "2a", 0, 0, 0]], "relaxed_in": "r²SCAN", "starting_structure": "an ordered model of a disordered alloy, made by putting other elements into a structure from the Materials Project or the Crystallography Open Database and relaxing it with the learned potential PET-OMat", "slab": {"atoms": 24, "thickness_A": 13.4, "surface_cell": {"a": 5.49, "b": 5.49, "gamma": 109.5}}}, "values": {"mean_surface_energy_J_per_m2": 3.47, "work_function_eV": [4.79, 4.87], "mean_tensile_surface_stress_averaged_over_directions_N_per_m": 4.2, "outer_atoms_move_out_from_slab_middle_A": [{"W": -0.09, "Mo": -0.07}, {"W": -0.08}]}, "ground_state": {"method": "r²SCAN", "program": "dft", "energy_above_hull_meV_per_atom": 8, "magnetic_order": "none"}, "notes_on_the_results": {"notes": ["The remaining notes are on the crystal's structure and ground state.", "The crystal lies 8 meV per atom above another structure of this formula, one from Alexandria in space group R-3m."]}, "run_times": {"this_property": ["The learned potential PET-OMat, first guess at the structure, which DFT may not use (8 atoms): 7 s on 4 vCPUs (Intel Xeon).", "The learned potential PET-OMat, screening and relaxations of candidate slabs, 3 runs (at most 112 atoms): from 27 s (1 face) to 52 s (7 faces) on 16 vCPUs, summing to 1.9 min.", "r²SCAN relaxation in a fixed cell, 3 runs (cell with vacuum): from 27 s (24 atoms, 49 k-points, 5 steps) to 84 s (32 atoms, 36 k-points, 5 steps) on 16 vCPUs, summing to 2.5 min.", "r²SCAN relaxation in a fixed cell (32 atoms, 35 k-points, cell with vacuum, 5 steps): 5 s on one H100 GPU.", "r²SCAN single point, 3 runs: from 36 s (8 atoms, 1,500 k-points) to 3.8 min (24 atoms, 100 k-points, cell with vacuum) on 4 vCPUs, summing to 5.1 min.", "r²SCAN single point, 3 runs (32 atoms, cell with vacuum): from 29 s to 68 s (both of those: 81 k-points) on 16 vCPUs (AMD EPYC), summing to 2.5 min.", "r²SCAN single point (8 atoms, 1,820 k-points): 4 s on one H100 GPU.", "Together these used 2.2 vCPU-hours and 9 s of an H100.", "These runs were for 4 cuts of its faces together."]}}